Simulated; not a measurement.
{"material": "amorphous Mg₀.₈Nb₀.₂O₁.₁₁N₀.₁₂ on monolayer MoTe₂", "family": "amorphous insulators on monolayer channels", "design": {"channel": "MoTe2", "host": "Mg", "guest": "Nb", "share": 0.2, "nitrogen": 0.1}, "what": "one cell of amorphous Mg₀.₈Nb₀.₂O₁.₁₁N₀.₁₂", "formula": "Mg44Nb11N7O61", "method": "Quenched from the melt with the learned potential PET-MAD, which also gave the vibrations, and relaxed with its cell in r²SCAN (our DFT code). The gap with vibrations is from one snapshot, so its difference from the gap at rest is noisy. A gap is at Γ. It passes over one filled level for every 20 anions, and up to as many empty ones that are spread over fewer than ten atoms. The optical permittivity is from r²SCAN in VASP.", "check_against_measurements": {"summary": "This method failed its check, against 20 barriers for holes by photoemission on MoS₂ and WS₂ of one or more layers. A change of insulator was 1.31 eV off (root mean square), where 0.5 was allowed and predicting no change gives 1.28. The values were 1.0 eV off, and the worst, one each of TiO₂ and ZnO, 2.5 eV. Three changes of channel on silica were 0.95 eV off, against 0.57. Six conduction edges by internal photoemission were from 0.4 eV too low to 1.4 eV too high. These figures are from before hydrogen was tethered to the anions in the melt. The channel's gap, which the barrier for electrons subtracts, is unchecked, as are the density, the permittivity and the bonds.", "properties": {}}, "caveats": ["By our own rule, a cell is partly crystallised if its cations' strongest Bragg peak is over half a perfect crystal's. Glassy ones have 0.15 to 0.4 of it, and some lie between.", "The hybrid's gaps of these glasses can miss those of real films by about 2 eV either way. Silica's is 9.9 eV against a measured 8.9 (Afanas'ev and Stesmans, 2000)."], "quench_ps": 15.0, "partly_crystallised": false, "density_g_cm3": 3.521, "optical_permittivity_zz": 3.515, "gap_ev": {"r2scan": 3.687, "hse06": 4.69, "dielectric_dependent_pbe0": 5.749, "dielectric_dependent_pbe0_with_vibrations": 5.354}, "cations": {"Mg": {"anions_around": 4.682, "median_bond_angstrom": 2.041}, "Nb": {"anions_around": 5.455, "median_bond_angstrom": 1.977}}, "largest_force_left_ev_angstrom": 0.031, "structure_from_learned_potential": {"lattice_angstrom": [[11.363, 0.0, 0.0], [0.0, 11.363, 0.0], [0.0, 0.0, 11.363]], "sites_fractional": [["Nb", 0.6261, 0.9337, 0.8855], ["O", 0.5545, 0.8386, 0.6416], ["Nb", 0.5228, 0.2316, 0.1989], ["O", 0.6056, 0.2415, 0.6603], ["Mg", 0.3254, 0.487, 0.8341], ["O", 0.923, 0.0826, 0.6536], ["O", 0.8198, 0.1063, 0.1751], ["Mg", 0.2681, 0.1419, 0.1923], ["Mg", 0.9644, 0.625, 0.9859], ["O", 0.8866, 0.7754, 0.0047], ["Nb", 0.2911, 0.2197, 0.4739], ["O", 0.0329, 0.5467, 0.1334], ["Mg", 0.2102, 0.7586, 0.575], ["Mg", 0.6408, 0.5864, 0.8507], ["O", 0.3167, 0.9686, 0.1981], ["Mg", 0.9163, 0.8544, 0.8575], ["O", 0.996, 0.2311, 0.2653], ["Nb", 0.2038, 0.7834, 0.8788], ["O", 0.7512, 0.6178, 0.7175], ["Mg", 0.9771, 0.5516, 0.472], ["O", 0.6314, 0.688, 0.4817], ["O", 0.7628, 0.8983, 0.781], ["O", 0.2133, 0.4466, 0.7049], ["Mg", 0.8756, 0.9235, 0.0918], ["O", 0.8368, 0.8821, 0.2674], ["O", 0.7914, 0.5472, 0.9769], ["Mg", 0.6937, 0.447, 0.3479], ["Nb", 0.1227, 0.0666, 0.9062], ["N", 0.3097, 0.7981, 0.7321], ["N", 0.1688, 0.8134, 0.3151], ["O", 0.1372, 0.7303, 0.036], ["Mg", 0.0815, 0.0336, 0.6044], ["Mg", 0.885, 0.5741, 0.2434], ["O", 0.5289, 0.5575, 0.0156], ["O", 0.2916, 0.5583, 0.2094], ["O", 0.446, 0.3849, 0.149], ["Mg", 0.9224, 0.2733, 0.6211], ["Mg", 0.8202, 0.244, 0.2896], ["O", 0.171, 0.0322, 0.7474], ["O", 0.1559, 0.1336, 0.0607], ["Mg", 0.1308, 0.6342, 0.2788], ["O", 0.0003, 0.5191, 0.8555], ["Mg", 0.7016, 0.1172, 0.0513], ["Nb", 0.4412, 0.7145, 0.6696], ["O", 0.8709, 0.2845, 0.7915], ["Nb", 0.2681, 0.9398, 0.3706], ["Mg", 0.5376, 0.3811, 0.9682], ["O", 0.8113, 0.5687, 0.4106], ["Mg", 0.0237, 0.1673, 0.4157], ["O", 0.545, 0.5337, 0.3017], ["Mg", 0.2521, 0.5141, 0.5513], ["O", 0.9681, 0.7054, 0.3357], ["Mg", 0.2081, 0.5747, 0.0488], ["Mg", 0.5752, 0.9095, 0.4793], ["O", 0.6388, 0.2769, 0.3189], ["O", 0.7147, 0.9407, 0.0235], ["O", 0.4524, 0.731, 0.1598], ["N", 0.3175, 0.3808, 0.46], ["O", 0.9665, 0.3223, 0.0537], ["Mg", 0.3263, 0.982, 0.6878], ["Mg", 0.2883, 0.2799, 0.9782], ["O", 0.8302, 0.4095, 0.2303], ["O", 0.0307, 0.954, 0.1799], ["O", 0.4746, 0.0214, 0.82], ["O", 0.0609, 0.4754, 0.3406], ["Mg", 0.831, 0.0181, 0.5242], ["Mg", 0.3886, 0.0229, 0.9813], ["O", 0.1978, 0.3213, 0.1916], ["N", 0.2328, 0.9321, 0.9512], ["O", 0.744, 0.67, 0.2109], ["Mg", 0.4886, 0.9025, 0.197], ["Nb", 0.046, 0.3781, 0.2004], ["O", 0.2018, 0.1016, 0.3597], ["Mg", 0.1825, 0.8778, 0.1238], ["Mg", 0.7592, 0.5337, 0.5708], ["Mg", 0.7954, 0.3944, 0.0608], ["N", 0.3527, 0.1637, 0.6157], ["O", 0.4178, 0.3238, 0.8484], ["O", 0.153, 0.2334, 0.8564], ["O", 0.6173, 0.7528, 0.899], ["Nb", 0.7397, 0.7426, 0.367], ["O", 0.994, 0.9934, 0.4414], ["O", 0.2143, 0.9286, 0.5373], ["Mg", 0.062, 0.3707, 0.9124], ["Mg", 0.3217, 0.3933, 0.2815], ["O", 0.6755, 0.05, 0.4542], ["Mg", 0.4643, 0.7356, 0.9802], ["Mg", 0.5545, 0.4088, 0.6839], ["O", 0.4976, 0.9027, 0.0128], ["O", 0.9207, 0.458, 0.6136], ["O", 0.1203, 0.2159, 0.5521], ["Mg", 0.8403, 0.4745, 0.803], ["O", 0.8041, 0.8369, 0.5019], ["N", 0.3695, 0.6558, 0.5344], ["O", 0.4209, 0.916, 0.4072], ["O", 0.0605, 0.7742, 0.7978], ["O", 0.1118, 0.6212, 0.5552], ["O", 0.694, 0.1081, 0.8761], ["O", 0.2198, 0.4327, 0.9657], ["O", 0.5762, 0.0735, 0.1869], ["Mg", 0.6624, 0.221, 0.4965], ["Mg", 0.8627, 0.1006, 0.8102], ["Mg", 0.7035, 0.2597, 0.7973], ["Mg", 0.0607, 0.5372, 0.7005], ["O", 0.3977, 0.1743, 0.0674], ["O", 0.8515, 0.222, 0.4642], ["O", 0.3176, 0.6536, 0.9238], ["O", 0.6211, 0.4416, 0.5223], ["N", 0.9642, 0.0254, 0.9373], ["O", 0.6466, 0.2848, 0.0688], ["O", 0.6531, 0.4146, 0.8334], ["Mg", 0.7358, 0.7039, 0.0398], ["Mg", 0.7238, 0.778, 0.6545], ["O", 0.3968, 0.2137, 0.3112], ["Nb", 0.9961, 0.8737, 0.3241], ["Mg", 0.2137, 0.2706, 0.7023], ["Mg", 0.5086, 0.5643, 0.4653], ["Mg", 0.4733, 0.1806, 0.7488], ["Mg", 0.7109, 0.0074, 0.284], ["Nb", 0.4596, 0.5699, 0.1692], ["Mg", 0.9847, 0.1362, 0.1139], ["O", 0.4809, 0.5657, 0.7472], ["O", 0.6215, 0.8535, 0.3135]]}, "structure_after_r2scan": {"lattice_angstrom": [[11.488, 0.209, 0.183], [0.209, 11.451, 0.137], [0.183, 0.137, 11.357]], "sites_fractional": [["Nb", 0.6309, 0.9494, 0.8925], ["O", 0.5255, 0.8144, 0.6638], ["Nb", 0.522, 0.2299, 0.2225], ["O", 0.6033, 0.2501, 0.651], ["Mg", 0.3326, 0.4616, 0.814], ["O", 0.9257, 0.9858, 0.6916], ["O", 0.8157, 0.1058, 0.1867], ["Mg", 0.269, 0.148, 0.1973], ["Mg", 0.9467, 0.6196, 0.9514], ["O", 0.8845, 0.7767, 0.982], ["Nb", 0.2765, 0.2201, 0.4732], ["O", 0.0297, 0.5309, 0.091], ["Mg", 0.2092, 0.7647, 0.5459], ["Mg", 0.6369, 0.5638, 0.8781], ["O", 0.3206, 0.9692, 0.2067], ["Mg", 0.9228, 0.8687, 0.8349], ["O", 0.9935, 0.2253, 0.2587], ["Nb", 0.2106, 0.796, 0.8767], ["O", 0.731, 0.5908, 0.7244], ["Mg", 0.9904, 0.5721, 0.4466], ["O", 0.6559, 0.7194, 0.4944], ["O", 0.7387, 0.891, 0.7756], ["O", 0.2084, 0.4339, 0.6994], ["Mg", 0.8826, 0.9077, 0.088], ["O", 0.8359, 0.8786, 0.263], ["O", 0.783, 0.5494, 0.9775], ["Mg", 0.6981, 0.4509, 0.3536], ["Nb", 0.1233, 0.0798, 0.916], ["N", 0.2733, 0.8151, 0.7161], ["N", 0.1735, 0.8235, 0.3593], ["O", 0.1837, 0.7491, 0.0699], ["Mg", 0.0667, 0.0338, 0.6077], ["Mg", 0.8985, 0.5737, 0.2248], ["O", 0.5244, 0.5327, 0.0239], ["O", 0.2902, 0.5667, 0.2061], ["O", 0.4412, 0.3856, 0.194], ["Mg", 0.9287, 0.3067, 0.5844], ["Mg", 0.8177, 0.2447, 0.2883], ["O", 0.1502, 0.0737, 0.7466], ["O", 0.153, 0.1048, 0.0827], ["Mg", 0.1708, 0.6928, 0.2436], ["O", 0.9852, 0.5036, 0.8339], ["Mg", 0.7039, 0.1162, 0.0636], ["Nb", 0.4089, 0.7059, 0.6973], ["O", 0.8672, 0.2686, 0.7448], ["Nb", 0.2718, 0.9523, 0.3785], ["Mg", 0.5381, 0.3581, 0.9671], ["O", 0.8171, 0.5831, 0.391], ["Mg", 0.0178, 0.158, 0.4098], ["O", 0.5593, 0.5551, 0.3054], ["Mg", 0.2575, 0.5119, 0.5501], ["O", 0.0026, 0.6957, 0.2966], ["Mg", 0.1998, 0.5789, 0.0505], ["Mg", 0.5719, 0.8834, 0.4913], ["O", 0.6379, 0.2689, 0.3349], ["O", 0.7159, 0.9383, 0.0321], ["O", 0.4589, 0.7267, 0.1574], ["N", 0.2798, 0.3766, 0.4461], ["O", 0.956, 0.315, 0.0429], ["Mg", 0.2972, 0.9966, 0.6793], ["Mg", 0.291, 0.2969, 0.9922], ["O", 0.8257, 0.4101, 0.2252], ["O", 0.0264, 0.9413, 0.1909], ["O", 0.4984, 0.0452, 0.8279], ["O", 0.0393, 0.461, 0.3185], ["Mg", 0.8382, 0.9562, 0.5494], ["Mg", 0.3965, 0.0426, 0.9785], ["O", 0.1939, 0.3224, 0.164], ["N", 0.2442, 0.9499, 0.9329], ["O", 0.7571, 0.6781, 0.1954], ["Mg", 0.494, 0.9037, 0.1949], ["Nb", 0.0334, 0.3703, 0.1853], ["O", 0.1922, 0.1126, 0.3577], ["Mg", 0.1862, 0.9187, 0.1141], ["Mg", 0.7668, 0.5685, 0.5586], ["Mg", 0.786, 0.3948, 0.0586], ["N", 0.3371, 0.1716, 0.6197], ["O", 0.4182, 0.3125, 0.8589], ["O", 0.1604, 0.2462, 0.8853], ["O", 0.6152, 0.7431, 0.901], ["Nb", 0.7509, 0.7476, 0.3451], ["O", 0.9865, 0.993, 0.4487], ["O", 0.2085, 0.9551, 0.5417], ["Mg", 0.0729, 0.3928, 0.9246], ["Mg", 0.2846, 0.4072, 0.2741], ["O", 0.6905, 0.0161, 0.4768], ["Mg", 0.4644, 0.7486, 0.9851], ["Mg", 0.5847, 0.4267, 0.678], ["O", 0.498, 0.9116, 0.0133], ["O", 0.9222, 0.4791, 0.5926], ["O", 0.0926, 0.2156, 0.554], ["Mg", 0.8354, 0.4556, 0.7829], ["O", 0.8717, 0.8024, 0.462], ["N", 0.3714, 0.6492, 0.5513], ["O", 0.4175, 0.9129, 0.4275], ["O", 0.0631, 0.7518, 0.8353], ["O", 0.1179, 0.6226, 0.5456], ["O", 0.7143, 0.1073, 0.8845], ["O", 0.2322, 0.4542, 0.9532], ["O", 0.5764, 0.0717, 0.1985], ["Mg", 0.6785, 0.1926, 0.5027], ["Mg", 0.8819, 0.1058, 0.8084], ["Mg", 0.7032, 0.2445, 0.7825], ["Mg", 0.0594, 0.533, 0.6849], ["O", 0.3978, 0.1846, 0.0791], ["O", 0.8489, 0.2254, 0.4614], ["O", 0.3409, 0.6823, 0.8904], ["O", 0.635, 0.4721, 0.5197], ["N", 0.9705, 0.0296, 0.947], ["O", 0.6402, 0.2815, 0.0846], ["O", 0.6623, 0.3944, 0.8433], ["Mg", 0.7362, 0.714, 0.0282], ["Mg", 0.6727, 0.749, 0.7258], ["O", 0.3968, 0.1915, 0.3312], ["Nb", 0.995, 0.8623, 0.3404], ["Mg", 0.1884, 0.2554, 0.7086], ["Mg", 0.5301, 0.6032, 0.4715], ["Mg", 0.4641, 0.1951, 0.7358], ["Mg", 0.7116, 0.0045, 0.2945], ["Nb", 0.4641, 0.5646, 0.1767], ["Mg", 0.9794, 0.1187, 0.1258], ["O", 0.4768, 0.5492, 0.7543], ["O", 0.6188, 0.8526, 0.3113]]}, "run_times": ["r²SCAN and HSE06 on the channel in our DFT code, 2 runs (3 to 12 atoms): 17 to 235 s each on 16 vCPUs (AMD EPYC, Intel Xeon).", "melt, quench and vibrations of the glass with PET-MAD, 6 runs (123 atoms): 2,647 to 3,826 s each on 4 vCPUs (AMD EPYC).", "r²SCAN relaxation of the glass in our DFT code, 6 runs (123 atoms): 185 to 620 s each on 16 vCPUs (AMD EPYC).", "levels of the glass in our DFT code, once with HSE06 and twice with dielectric-dependent PBE0, 6 runs (123 atoms): 442 to 707 s each on 16 vCPUs (AMD EPYC, Intel Xeon).", "melt and quench of the film with PET-MAD, 16 runs (180 atoms): 2,513 to 4,135 s each on 4 vCPUs (AMD EPYC).", "relaxation of the sheet on the film with PET-MAD and D3, 16 runs (216 atoms): 531 to 1,102 s each on 4 vCPUs (AMD EPYC).", "r²SCAN+rVV10 relaxation of the stack in our DFT code, 16 runs (216 atoms): 117 to 343 s each on 16 vCPUs (AMD EPYC, Intel Xeon)."]}